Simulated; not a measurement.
{"formula": "Y3AlVS7", "space_group": "P6_3", "property": "band gap", "method": {"name": "HSE06, without phonons or spin–orbit coupling", "program": "dft", "known_error": "In our tests on 44 magnetic insulators of 3d metals, HSE06 missed the measured gap, mostly an edge of absorption, by 0.7 eV on average, and was usually too wide."}, "notes": ["HSE06's band edges were sought on its k-mesh, at points where the ground state's bands lie at or near their edges, and where its own levels pointed to a narrower gap. So a place that symmetry doesn't fix is usually taken from those bands, and is only rough.", "HSE06 can open a false gap in a magnetic chalcogenide, pnictide or intermetallic compound of V, Cr, Fe, Co or Ni that is really a metal, or make a real gap far too wide: in one of our tests three times the measured one.", "Coordinates of k are in the reciprocal axes of the conventional cell.", "The remaining notes are on the crystal's structure and ground state.", "r²SCAN can choose the wrong magnetic order, or give one to a crystal that really has none."], "structure": {"cell": {"a": 9.629, "c": 6.156}, "sites": [["Y", "6c", 0.1535, 0.3789, 0], ["Al", "2b", "1/3", "2/3", 0.4254], ["V", "2a", 0, 0, 0.3406], ["S", "2b", "1/3", "2/3", 0.788], ["S", "6c", 0.0919, 0.5712, 0.2707], ["S", "6c", 0.1029, 0.2365, 0.5932]], "relaxed_in": "r²SCAN", "starting_structure": "a guess, made by putting other elements into another crystal's structure, and relaxing or resizing it with learned potentials"}, "values": {"band_gap_eV": 2.43, "gap_type": "indirect, but nearly direct", "valence_top_at": "H", "conduction_bottom_at": "near k = (0.31, 0.35, 0.42)", "least_direct_gap_eV": 2.44, "least_direct_gap_at": "near k = (0.31, 0.35, 0.46)"}, "ground_state": {"method": "r²SCAN", "program": "dft", "energy_above_hull_meV_per_atom": 0, "band_gap_eV": 1.41, "magnetic_order": "antiferromagnetic"}, "notes_on_the_results": {"notes": ["At their nearest, the two edges' k-points lie 0.09 Å⁻¹ apart."]}, "run_times": {"this_property": ["HSE06 single point with band energies (24 atoms, 36 k-points, bands at 5 k-points, spin-polarised): 3.6 min on 16 vCPUs (AMD EPYC)."]}}